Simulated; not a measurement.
{"formula": "In2SbAs", "space_group": "I-42d", "property": "quasiparticle band gap", "method": {"name": "G₀W₀ from HSE06, without phonons or spin–orbit coupling", "program": "dft", "known_error": "In our tests on six crystals whose gaps in r²SCAN are too narrow to start from, G₀W₀ from HSE06 without spin–orbit coupling was 0.1 to 0.5 eV wider than the measured gap."}, "notes": ["Spin–orbit coupling on In and Sb can narrow the gap by tenths of an eV or more where their p or d states form a band edge, above all a degenerate one.", "The DFT code gives the quasiparticle levels, and our own scripts extrapolate them in plane waves and k-points and interpolate them onto a denser mesh of k-points."], "values": {"band_gap_eV": 0.33, "gap_type": "direct", "valence_top_at": "Γ", "conduction_bottom_at": "Γ", "least_direct_gap_eV": 0.33, "numerical_error_eV": 0.06, "quasiparticle_weight_at_valence_top": 0.75, "quasiparticle_weight_at_conduction_bottom": 0.76, "gap_between_the_same_states_in_HSE06_eV": 0.32, "gap_between_the_same_states_with_bare_exchange_eV": 4.4, "band_gap_with_spin_orbit_eV": null}, "measured": ["Measured on InAs0.50Sb0.50 (alloy, zinc blende, F-43m): band gap 0.11 eV (film, 5 K, magneto-infrared transmission)."], "structure": {"cell": {"a": 6.307, "c": 12.569}, "sites": [["In", "8d", 0.2728, 0.25, 0.125], ["Sb", "4a", 0, 0, 0], ["As", "4b", 0, 0, 0.5]], "relaxed_in": "r²SCAN+rVV10", "starting_structure": "a calculated one from the Alexandria database"}, "ground_state": {"method": "r²SCAN+rVV10", "program": "dft", "energy_above_hull_meV_per_atom": 9, "band_gap_eV": 0.06, "band_gap_with_spin_orbit_eV": 0.0, "magnetic_order": "none"}, "notes_on_the_results": {"notes": ["On 75 k-points, with the screening and the empty bands cut off at 100 eV, G₀W₀'s gap is an unconverged 0.43 eV. Extrapolating the mesh, from 32 and 75 points, changes that by +0.03 eV. Extrapolating the basis, by runs with harder PAW files and cutoffs of up to 260 eV on a coarser mesh, and by a remainder that is fitted to higher cutoffs in small cells, changes it by −0.13 eV. The numerical error is about ±0.06 eV, mostly from the basis.", "Spin–orbit coupling leaves r²SCAN with little or no gap, so its effect isn't estimated.", "The gap with spin–orbit coupling isn't given. The coupling's effect is taken from r²SCAN's band edges, and without a hybrid the crystal has hardly any gap."]}, "run_times": {"this_property": ["G₀W₀@HSE06 quasiparticle energies with their ground state, 4 runs (8 atoms): from 28 s (4 k-points, 689 bands, 105 eV screening cutoff) to 94 s (4 k-points, 2,458 bands, 260 eV screening cutoff) on 16 vCPUs (AMD EPYC), summing to 3.4 min.", "G₀W₀@HSE06 quasiparticle energies with their ground state (8 atoms, 75 k-points, 624 bands, 100 eV screening cutoff): 59 s on 60 vCPUs (Intel Xeon).", "G₀W₀@HSE06 quasiparticle energies with their ground state (8 atoms, 4 k-points, 624 bands, 100 eV screening cutoff): 38 s on 4 vCPUs (AMD EPYC).", "r²SCAN+rVV10 single point with band energies (8 atoms, 200 k-points, bands at 11 k-points): 18 s on 4 vCPUs (AMD EPYC).", "r²SCAN single point, 2 runs (8 atoms): 7 s (36 k-points) and 17 s (392 k-points) on 4 vCPUs (AMD EPYC).", "r²SCAN single point with band energies (8 atoms, 200 k-points, bands at 100 k-points): 13 s on 16 vCPUs (AMD EPYC).", "r²SCAN single point with band energies, 2 runs (8 atoms, 200 k-points): 13 s (bands at 4 k-points) and 13 s (bands at 3 k-points) on 4 vCPUs (AMD EPYC).", "r²SCAN+SOC single point with band energies (8 atoms, 147 k-points, with a search for the band edges over many further k-points): 34 s on 16 vCPUs (AMD EPYC).", "r²SCAN single point with band energies (8 atoms, 200 k-points, bands at 1 k-point): 15 s on 4 vCPUs (AMD EPYC).", "Together these used 2.2 vCPU-hours."]}}